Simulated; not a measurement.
{"formula": "RbLi2SnF8", "space_group": "P-1", "property": "magnetocrystalline anisotropy and orbital moments", "method": {"name": "r²SCAN with spin–orbit coupling, by second variation with a local stand-in for r²SCAN's exchange–correlation kernel in the spins' response", "program": "dft", "known_error": "Our tests hardly cover such a crystal, and so don't give its error."}, "notes": ["These values belong to the calculated collinear order, which may well not be the real one, and another order would have others.", "Orbital moments are means over a site's atoms, within atomic spheres, in second variation, and positive where parallel to the atom's spin.", "The finest k-mesh has 480 points, with 104 empty bands and a smearing of 0.05 eV.", "The anisotropy is for 0 K, and includes the dipolar energy. We haven't tested the orbital moments against measurements.", "An element's sites are numbered as they come in the structure.", "The remaining notes are on the crystal's structure and ground state.", "Where the moments lie on non-metals, the gap in r²SCAN can be far narrower than a hybrid functional's.", "r²SCAN can choose the wrong magnetic order, or give one to a crystal that really has none."], "caution": "Some of these results are doubtful; see the notes after them.", "values": {"anisotropy_constant_MJ_per_m3": 0.014, "anisotropy_energy_meV_per_magnetic_atom": 0.0078, "easy_axis": "[1 −0.16 −0.46]", "hard_axis": "[1 −0.61 0.82]", "direction_is_clear_of_the_known_error": false, "spin_magnetisation_T": 0.07, "orbital_moments_μB": {"spins along [1 −0.16 −0.46]": {"F4": 0.0}, "spins along [0.35 1 0.16]": {"F4": 0.004}}}, "structure": {"cell": {"a": 4.714, "b": 4.699, "c": 7.929, "alpha": 92.42, "beta": 92.71, "gamma": 91.41}, "sites": [["Rb", "1a", 0, 0, 0], ["Li", "2i", 0.4798, 0.5029, 0.316], ["Sn", "1b", 0, 0, 0.5], ["F", "2i", 0.2061, 0.1857, 0.3234], ["F", "2i", 0.2191, 0.2091, 0.6863], ["F", "2i", 0.2859, 0.6968, 0.5028], ["F", "2i", 0.3504, 0.5289, 0.0792]], "relaxed_in": "r²SCAN", "starting_structure": "a calculated one from the Alexandria database"}, "ground_state": {"method": "r²SCAN", "program": "dft", "energy_above_hull_meV_per_atom": 56, "magnetic_order": "ferromagnetic", "kind_of_order_is_decided_in_this_method": false}, "notes_on_the_results": {"notes": ["These values may be far off, even in sign, since it is an insulator in which F's moment isn't that of a d shell.", "Spin–orbit coupling is added to the collinear state by second variation. In r²SCAN the spin moments within atomic spheres are F4 0.48 μB. Without spin–orbit coupling, and on a rough k-mesh, the gap is about 2.4 eV.", "The easiest direction comes out as [1 −0.16 −0.46]. Spins along [0.35 1 0.16] cost 0.0078 meV per magnetic atom more, and along [1 −0.61 0.82], the hardest, 0.0088. The barrier between the first two is K = 0.0143 MJ/m³. K is less than semilocal functionals usually miss by in an insulator, so which direction is easier isn't settled.", "In meV per magnetic atom, the energy along [0.35 1 0.16] less that along [1 −0.16 −0.46] is made of +0.0050 from spin–orbit coupling in second variation and +0.0028 from the dipolar fields of every atom's moment, an anion's too (without a sample's shape). Half the change in each element's spin–orbit energy is Rb +0.0000, Li +0.0000, Sn +0.0000, F +0.0050. That splits what two elements cause together equally between them, and would add up to the first part if second order were exact.", "The anisotropy field 2|K|/M would be 0.54 T and the hardness 2.02, but no field, magnetic hardness or energy product is given as a value, since K's sign isn't settled.", "The remaining notes are on the crystal's structure and ground state.", "The magnetic order is undecided, since the lowest states are too close to rank with confidence."]}, "run_times": {"this_property": ["r²SCAN single point with force-theorem magnetic anisotropy, 2 runs (12 atoms, 60 k-points, spin-polarised): 29 s and 58 s (480-point k-mesh for the non-self-consistent bands) on 16 vCPUs (Intel Xeon).", "pymatgen, Ewald sums of magnetic dipoles: 1 s on 4 vCPUs (Intel Xeon).", "Together these used 23 vCPU-minutes."]}}